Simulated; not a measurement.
{"formula": "Ag4GaSn", "space_group": "Imma", "property": "Bader charges", "method": {"name": "r²SCAN, with Bader's analysis of the density", "program": "our DFT code", "known_error": "In our tests on over 100 crystals, our DFT code's and VASP's mean charges of an element differed by 0.01 e in the median, and by about 0.3 e at most, in perchlorates, where our DFT code's match a calculation with all the electrons."}, "notes": ["A Bader charge is not an oxidation state: in a salt it's usually smaller, and in an alloy it also counts how the atoms share the space.", "Our own script averages the atoms' charges, and gives any maximum of the density on a bond between two like atoms of a non-metal or metalloid to those atoms.", "Electrons between the atoms, as in an electride, count as an atom's unless the density has a maximum there.", "The values leave out spin–orbit coupling.", "The remaining notes are on the crystal's structure and ground state.", "r²SCAN puts grey tin, the reference for Sn, about 0.1 eV per atom too far below white tin, the metal (against the real difference in Mehl et al., arXiv:2010.07168). So a metal's formation energy can be about 0.1 eV too high for each Sn atom, as our fit to measured intermetallics also finds, with a wide scatter. That changes its energy above the hull only where elemental Sn is a competing phase."], "values": {"mean_charges_e": {"Ag": -0.13, "Ga": 0.3, "Sn": 0.21}, "mean_basin_volumes_Å3": {"Ag": 18.5, "Ga": 16.0, "Sn": 22.3}}, "structure": {"cell": {"a": 4.717, "b": 17.423, "c": 5.474}, "sites": [["Ag", "8h", 0, 0.0801, 0.4171], ["Ag", "8h", 0, 0.1554, 0.9084], ["Ga", "4a", 0, 0, 0], ["Sn", "4e", 0, 0.25, 0.454]], "relaxed_in": "r²SCAN", "starting_structure": "a calculated one from the Alexandria database"}, "ground_state": {"method": "r²SCAN", "program": "our DFT code", "energy_above_hull_meV_per_atom": 63, "magnetic_order": "none"}, "run_times": {"this_property": ["Our DFT code, r²SCAN single point with Bader charges (12 atoms, 392 k-points): 33 s on 4 vCPUs (AMD EPYC)."]}}